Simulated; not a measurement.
{"step": "MoO2(acac)2* → MoO2(CH3C(O)CC(CH3)O)(acac)* + H*", "covered_by": "B*, 42 in the cell, or 24.0 a nm²", "abbreviations": {"acac": "acetylacetonate, C5H7O2"}, "face": "Mo(110)", "about": "Part of a network of reactions for the thermal atomic layer deposition of Mo on itself. The slab was cut from the crystal at rev-vdW-DF2's lattice (a = 3.149 Å), and is 6.7 Å thick, with its lowest 50% of atoms held. In rev-vdW-DF2's tests of this slab with Cl, CO and an adatom, a finer k-mesh than the energies' moved an energy of adsorption by up to 0.03 eV (1.5%), a wider cell (where the site was the same) by 0.02 eV (0.8%), and more held layers by 0.02 eV (0.9%), where the percentages are of those energies' mean size. ", "method": "Plane-wave PAW DFT in our DFT code. rev-vdW-DF2 made the structures and vibrations, from starts that learned potentials proposed, and r²SCAN+rVV10, optB88-vdW and RPBE are single points on those structures. optB88-vdW is close kin to rev-vdW-DF2, so their agreement shows little. RPBE has no dispersion, so it binds large fragments too weakly, to the slab and to each other. A star marks what is adsorbed. Energies are electronic, with no zero-point energy unless they say so. PET-MAD ran with D3 dispersion. The slab is Mo100, with its lowest 50 atoms held, in a cell of 1.75 nm² by 30 Å, with a dipole correction. Its k-mesh is 2×2 shifted for structures and 3×3 for energies, which are extrapolated from a Gaussian smearing of 0.2 eV. Each energy had a search for lower electronic states. rev-vdW-DF2's also tested for a magnet, and the other methods have spin only where it found one. In a bond or a structure the slab's atoms are marked (s) and the layer's (l), and z is from the slab's highest atom under the layer alone. Atoms count as bonded within 1.22 times the sum of their covalent radii plus 0.1 Å, and hollows of different stacking aren't told apart. Wavenumbers are with the slab held still, so by the reduced mass the stretch of a bond to one of its atoms is too low, by up to about half where that atom is much the lighter. The layer is held still too, so the stretch of a heavy atom's bond to one of its light atoms can be several times too low. The layer serves as the surface. Its atoms stay near their places in the lowest arrangement found in which all touch the slab, and none of the slab's moves by over about 1.8 Å. Each energy is taken against that layer alone. Whatever the equation names is added to the whole layer. Whether such a layer would form, or last at a process's temperature, isn't tested here. Each reactant and product is at its lowest found, in a cell of its own with the whole layer. But MoO2(acac)2* was sought by landing the free molecule, so a lower form may lie behind a barrier. A path may pass through such a form, and the values still count from the given one.", "the_layer_alone_in_rev-vdW-DF2": {"copies_by_their_bonds": {"B to 3 Mo": 34, "B to 4 Mo": 5, "B to 1 Mo": 3}, "contacts_of_bonding_length_between_copies": {"B–B": 69}}, "search": "The learned potential PET-MAD began 18 scans and 40 guesses with the bonds half made, and refined the lowest. DFT tried 2 of its lowest paths, and a lower one may exist. Moves between sites are taken to be faster than the step.", "known_errors": ["Against 15 barriers of small molecules on Ru, Rh, Ir and NiAl, derived from measurements (three are those of functionals that match molecular beams, one of them RPBE), the mean absolute error was 0.41 eV (46% of the mean size) in rev-vdW-DF2, 0.50 (55%) in r²SCAN+rVV10, 0.35 (39%) in optB88-vdW and 0.16 (18%) in RPBE. On average rev-vdW-DF2 put the 7 from the gas 0.56 eV (77%) too low, the 5 splittings on the surface 0.29 eV (31%) too low and the 3 recombinations 0.28 eV (22%) too high. In rev-vdW-DF2, 29 differences between them of over 0.2 eV (0.87 on average) were 58% off, and 86% had the right sign. So rev-vdW-DF2 missed our pass mark (0.2 eV and 25%, with differences under 50% off and 85% right in sign). RPBE met it. Trends between faces are barely tested. No measured case had a halogen, a precursor or a large ligand, or was on Mo or a silicide.", "In all 26 whole reactions that were checked against tabulated enthalpies (of metal halides, carbonyls and RuO₄), all four methods put the way from the gaseous precursor to the film too far uphill, by a mean 1.6 to 1.9 eV a molecule (47% to 57% of the mean size). Their spread doesn't show this error, and how it's shared among the steps is unknown.", "That check is of clean faces. Among spectators only two values were checked, water's binding among O on Ru and CO's barrier to burning among O on Rh (with 0.44 of a layer, against the measured 0.5), and the mean absolute error was 0.18 eV (20% of the mean size) in rev-vdW-DF2, 0.33 (37%) in r²SCAN+rVV10, 0.18 (21%) in optB88-vdW and 0.27 (30%) in RPBE. These are too few for a pass.", "A lower arrangement may exist. A fragment that is no step's reactant has seldom had such a start.", "Of 161 random states and tops on covered faces, a search twice as long from another seed found one lower by over 0.1 eV for 29 (18%), by 1.12 eV at most, and only a higher one for 25. It found one for 1 of the 2 that had none.", "In 14 random cases with no spin in the narrower cells, VASP's r²SCAN+rVV10 gave the saddles' heights over their two ends within 0.008 eV of this program's on average (1.0% of their mean size), and 0.04 eV at worst."], "outcome": "The top is a saddle that was converged on DFT's forces, with a negative curvature along its mode. DFT relaxations from its two sides gave the structures before and after it. Those could stop at 0.05 eV/Å, so either may be a shelf and no true minimum.", "top_above_the_reactants_eV": {"covered": {"rev-vdW-DF2": 1.79, "r²SCAN+rVV10": 1.98, "optB88-vdW": 1.9, "RPBE": 2.03, "range": "0.24 eV, 12% of their mean size (0.19 eV without RPBE)"}, "clean": {"r²SCAN+rVV10": 0.68, "optB88-vdW": 0.68, "RPBE": 0.7}}, "top_above_the_free_molecule_eV": {"covered": {"rev-vdW-DF2": -1.18, "r²SCAN+rVV10": -1.22, "optB88-vdW": -1.25, "RPBE": 0.82, "range": "2.07 eV, 185% of their mean size (0.07 eV without RPBE)", "signs": "differ, but only by RPBE's"}, "clean": {"rev-vdW-DF2": -5.41, "r²SCAN+rVV10": -5.99, "optB88-vdW": -5.27, "RPBE": -2.04}}, "rise_of_the_top_from_the_clean_face_eV": {"rev-vdW-DF2": 4.23, "r²SCAN+rVV10": 4.76, "optB88-vdW": 4.02, "RPBE": 2.85, "range": "1.91 eV, 48% of their mean size (0.74 eV without RPBE)", "signs": "agree"}, "rates": {"about": "By transition-state theory, at kT/h over the highest in free energy of the top and the two sides, with no tunnelling, diffusion or count of equivalent paths. Where two fragments meet, a constant is per site, and is to be multiplied by both coverages. The adsorbate's atoms vibrate harmonically on a rigid slab, with imaginary modes and those under 50 cm⁻¹ raised to that, which understates the entropy of what is loosely bound. They leave out the layer's own vibrations and the entropy of its arrangements. The products apart have no energy here, so no rise to them is counted.", "°C": [200, 300, 400], "forward": {"rev-vdW-DF2_zero_point_change_to_the_top_eV": -0.2, "rev-vdW-DF2_prefactor_over_the_top_at_300_°C_per_s": "5.3e+12", "log10_rate_constant_per_s": {"rev-vdW-DF2": [-4.3, -1.3, 0.9], "r²SCAN+rVV10": [-6.3, -2.9, -0.5], "optB88-vdW": [-5.5, -2.2, 0.1], "RPBE": [-6.8, -3.3, -0.9], "range": [2.5, 2.0, 1.8], "range_without_RPBE": [2.0, 1.6, 1.4]}}, "from_the_gas": {"about": "Of an ideal gas that is trapped at every collision, and then either leaves or takes this step, on 15 sites a nm².", "collisions_per_site_and_s_at_10_Pa": [4500.0, 4100.0, 3700.0], "log10_chance_per_collision": {"rev-vdW-DF2": [0.0, 0.0, 0.0], "r²SCAN+rVV10": [0.0, 0.0, 0.0], "optB88-vdW": [0.0, 0.0, 0.0], "RPBE": [-15.3, -13.9, -12.9], "range": [15.3, 13.9, 12.9], "range_without_RPBE": [0.0, 0.0, 0.0]}}}, "in_rev-vdW-DF2": {"apart": {"MoO2(acac)2*": "C to 1 B; O to 1 B", "H*": "H to 1 B"}, "along_the_path": {"before": {"eV_against_the_top_on_the_structures_mesh": -1.44, "parting_C22–H23_Å": 1.1, "bonded": "C to 1 B; O to 1 B"}, "top": {"eV_against_the_top_on_the_structures_mesh": 0.0, "parting_C22–H23_Å": 1.69, "bonded": "C to 1 B; H to 1 B; O to 1 B"}, "after": {"eV_against_the_top_on_the_structures_mesh": -1.33, "parting_C22–H23_Å": 4.38, "bonded": "C to 1 B; H to 2 B; O to 1 B"}}, "at_the_top": {"bonds_to_the_slab_Å": {"C22–B(l)": [1.63], "H23–B(l)": [1.44], "O31–B(l)": [1.39]}, "own_bonds_Å": {"C2–C6": 1.5, "Mo1–O7": 2.07, "C6–O7": 1.29, "C6–C8": 1.4, "C8–C10": 1.4, "C10–C11": 1.49, "Mo1–O15": 2.02, "C10–O15": 1.29, "C16–C20": 1.5, "Mo1–O21": 2.32, "C20–O21": 1.25, "C20–C22": 1.49, "C22–C24": 1.44, "C24–C25": 1.49, "Mo1–O29": 1.98, "C24–O29": 1.3, "Mo1–O30": 1.68, "Mo1–O31": 1.88}, "bader_charge_e": -0.96, "bader_charges_e": {"Mo1": 2.53, "C2": 0.02, "C6": 0.75, "O7": -1.12, "C8": -0.02, "C10": 0.73, "C11": 0.02, "O15": -1.11, "C16": -0.0, "C20": 0.88, "O21": -1.15, "C22": -0.55, "C24": 0.69, "C25": 0.01, "O29": -1.1, "O30": -0.72, "O31": -1.26}, "work_function_eV": {"the_layer_alone": 5.47, "with_it": 4.35}, "moment_of_the_cell_μB": 0.38, "wavenumbers_cm-1": "1171i 34 46 53 65 72 76 89 96 106 126 139 144 158 163 169 175 184 217 223 228 244 249 264 281 291 307 334 354 389 404 416 452 461 529 534 544 567 633 640 653 665 778 838 843 869 921 937 943 965 978 984 997 1000 1008 1010 1015 1023 1039 1178 1191 1256 1275 1292 1329 1332 1340 1349 1356 1395 1396 1408 1410 1412 1419 1426 1432 1524 1535 1549 2913 2914 2928 2956 2999 2999 3001 3011 3053 3056 3059 3062 3124", "structure_Å": "Mo1 0.00 0.00 5.47; C2 -1.82 2.79 8.32; H3 -2.84 2.98 8.68; H4 -1.16 2.57 9.17; H5 -1.44 3.71 7.84; C6 -1.78 1.66 7.34; O7 -0.60 1.33 6.95; C8 -2.95 1.04 6.90; H9 -3.90 1.42 7.28; C10 -2.98 -0.06 6.05; C11 -4.27 -0.71 5.65; H12 -4.44 -0.51 4.58; H13 -5.12 -0.33 6.22; H14 -4.19 -1.80 5.76; O15 -1.93 -0.62 5.54; C16 -0.92 4.14 4.25; H17 -0.49 4.34 5.25; H18 -0.54 4.90 3.56; H19 -2.01 4.18 4.33; C20 -0.47 2.75 3.90; O21 -1.05 1.77 4.41; C22 0.76 2.55 3.08; H23 1.57 3.94 2.55; C24 1.79 1.89 3.84; C25 3.23 2.21 3.69; H26 3.47 2.53 2.67; H27 3.47 3.06 4.36; H28 3.86 1.36 3.98; O29 1.50 1.16 4.88; O30 0.80 -0.99 6.57; O31 0.13 -0.95 3.86; B(l) 0.21 2.30 1.57; B(l) 2.05 4.80 1.50; B(l) 0.04 -1.05 2.48"}}, "notes": ["MoO2(acac)2* is bound differently on the clean face (Mo to 4 Mo; C to 1 Mo (×2); C to 3 Mo; H to 1 Mo; O to 1 Mo; O to 3 Mo (×2)), so the two faces' values are of unlike states.", "MoO2(acac)2* is taken as it lands from the gas, with no full bond from its Mo to the slab. A form with one may be much lower, and may be the one in which it lands on another face.", "The two faces' tops are bound in unlike ways, so their difference includes a change of path."], "doubts": ["Some of these results are doubtful; see the notes after them."], "notes_on_the_results": {"doubts": ["In MoO2(acac)2* one Mo–O bond is 2.27 Å, against another's 1.68, so that ligand has nearly left.", "In rev-vdW-DF2 1 of 4 starts of MoO2(acac)2* on the clean face didn't stay as they were. The lowest of those became MoO(acac)2* + O*, 0.04 eV below the given state, which may be short-lived."]}, "run_times": ["a search for a fragment's layers with the learned potential PET-MAD (142 atoms): 2,885 s on 16 vCPUs (AMD EPYC).", "anneals by molecular dynamics, and relaxations with a learned potential, and not DFT (142 atoms): 61 s on one shared H100.", "relaxations with a learned potential, and not DFT (142 atoms): 2 s on one shared H100.", "rev-vdW-DF2 relaxation of a slab in our DFT code, 4 runs (142 atoms): 243 to 473 s each on 16 vCPUs (AMD EPYC).", "rev-vdW-DF2 single point on a slab in our DFT code, with a search for lower electronic states, 2 runs (142 atoms): 94 to 507 s each on 16 vCPUs (AMD EPYC).", "a search for a fragment's poses with the learned potential PET-MAD (173 atoms): 2,601 s on 16 vCPUs (AMD EPYC).", "a search for a step's saddles with the learned potential PET-MAD (173 atoms): 2,824 s on 16 vCPUs (Intel Xeon).", "a run of our DFT code that needed more memory, 2 runs (142 to 173 atoms): 271 to 14,112 s each on 16 vCPUs (AMD EPYC, Intel Xeon).", "rev-vdW-DF2 search for a saddle and its ends in our DFT code, with the learned potential PET-MAD choosing the steps (173 atoms): 6,416 s on 32 vCPUs (AMD EPYC).", "rev-vdW-DF2 single point on a slab in our DFT code, with a search for lower electronic states, 2 runs (142 to 173 atoms): 409 to 3,097 s each on 32 vCPUs (AMD EPYC, Intel Xeon).", "r²SCAN+rVV10 single point on a slab in our DFT code, with a search for lower electronic states (142 atoms): 440 s on 16 vCPUs (AMD EPYC).", "optB88-vdW single point on a slab in our DFT code, with a search for lower electronic states (142 atoms): 183 s on 16 vCPUs (AMD EPYC).", "RPBE single point on a slab in our DFT code, with a search for lower electronic states (142 atoms): 192 s on 16 vCPUs (AMD EPYC).", "r²SCAN+rVV10 single point on a slab in our DFT code, with a search for lower electronic states (173 atoms): 989 s on 32 vCPUs (AMD EPYC).", "optB88-vdW single point on a slab in our DFT code, with a search for lower electronic states (173 atoms): 706 s on 32 vCPUs (Intel Xeon).", "RPBE single point on a slab in our DFT code, with a search for lower electronic states (173 atoms): 654 s on 32 vCPUs (AMD EPYC).", "rev-vdW-DF2 force constants of an adsorbate by finite differences in our DFT code, 6 runs (173 atoms): 3,597 to 6,657 s each on 16 vCPUs (AMD EPYC, Intel Xeon)."]}